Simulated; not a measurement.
{"property": "how strain changes a hop's barrier", "host": "fcc Ir", "formula": "Ir", "defect": "Ti on a site of Ir paired with a vacancy of Ir", "symbol": "Ti_Ir–v_Ir", "method": "Plane-wave PAW DFT, in a supercell of 108 sites with 4×4×4 k-points, Methfessel–Paxton smearing of 0.2 eV and the defect's own symmetry, at 0 K and without vibrations, dispersion or spin–orbit coupling. The starts are the lowest form and the highest saddle of the lowest path for long-range travel that a search with elastic bands had found in r²SCAN, without strain and with an older build. That path keeps the vacancy within 3.9 Å of the guest. PBEsol relaxed the atoms to 0.005 eV/Å without strain, and to 0.01 at each strain of the series. The saddle, to twice those forces, came from a minimum-mode search on 2×2×2 k-points that tested its curvature and order once but not its ends, and was mostly followed by relaxations across that mode and our own Newton steps along it. r²SCAN and RPBE each moved the atoms again, without strain. Each method has its own lattice and elastic constants, and its cutoff's middle is 390 eV in PBEsol, 570 eV in r²SCAN and 390 eV in RPBE. Each relaxed cell was searched for lower electronic states of that symmetry. A strained one starts from the unstrained structure and magnetic order, so another form may come lower under strain. Dipoles come from the stress less the perfect supercell's, averaged over the defect's own symmetry.", "known_error": "This kind missed its check against measurements. The main methods missed five measured migration volumes, all small and four of them in metals, by 93% of their mean size on average, and one in its sign. PBEsol came within 15% on average of ten activation volumes of diffusion in Cu, Ag, Au and Al, but those are mostly the vacancy's formation. Five interstitials' anisotropies at rest in bcc metals came within 4% on average, though four were measured only as one range. No compound or saddle's anisotropy was checked. The k-mesh suits the barrier and the migration volume, in which its error mostly cancels, but is coarse for each state's own relaxation volume and dipole. ", "definitions": "Strain and stress are positive in tension. The conventional cell's a lies along x and its b in the plane of x and y, and tensors are listed as xx, yy, zz, yz, xz and xy. The elastic dipole is minus the formation energy's slope in the strain, with the atoms' chemical potentials fixed. The relaxation volume is that energy's slope in the pressure, where 1 Å³ is 6.24 meV/GPa. It's the crystal's change of volume at a fixed number of sites. An atom's listed neighbours are only its nearest, and may leave out bonds that are over about a tenth longer. So these volumes and the series leave out the new site that a vacancy's atom may take elsewhere, which its formation volume and enthalpy would include. The barrier is the saddle's energy over the lowest form's, which needn't lie beside it, and leaves out the defect's formation. The migration dipole is the saddle's less the mean over the lowest form's orientations, and a positive migration volume means that pressure raises the barrier. Under biaxial strain the crystal is a film on the named plane with a free face, and under uniaxial stress a bar along the named direction with free sides, both by linear elasticity. Slopes are for the printed orientation under each equivalent plane or direction. The series takes at each sign the one that lowers the energy most, as if the defect could turn, and does so for the form and the saddle separately, so it gives the easiest copy of this hop, which needn't be enough for long-range travel. The barrier's slopes hold only while a strain splits the lowest form's orientations by less than kT.", "notes": ["Another form lay within 0.15 eV of the lowest, and could fall below it under strain."], "host_crystal": {"space_group": "Fm-3m", "a_b_c_Å": {"PBEsol": [3.83, 3.83, 3.83], "r²SCAN": [3.845, 3.845, 3.845], "RPBE": [3.886, 3.886, 3.886]}, "volume_per_atom_Å3": {"PBEsol": 14.05, "r²SCAN": 14.21, "RPBE": 14.67}, "bulk_modulus_GPa": {"PBEsol": 387, "r²SCAN": 378, "RPBE": 332}, "elastic_constants_in_PBEsol_GPa": {"C11": 649, "C12": 257, "C44": 286}}, "lowest_form": {"structure_in_PBEsol": {"point_group_within_0.04_Å": "mm2", "in_words": "One Ti has 11 Ir at 2.65 to 2.77 Å, and lies on a site of Ir, which in the perfect crystal has 12 neighbours at a mean 2.71 Å. A site of Ir, which in the perfect crystal has 12 neighbours at a mean 2.71 Å, is empty, with 1 Ti at 2.62 Å and 11 Ir at 2.66 to 2.69 Å from its middle.", "nearest_atoms_Å": ["Ti -0.93 -0.93 0.00", "Ir 0.92 -0.97 1.91", "Ir -0.97 0.92 1.91", "Ir 0.92 -0.97 -1.91", "Ir -0.97 0.92 -1.91", "Ir -0.96 2.80 0.00", "Ir 2.80 -0.96 0.00", "Ir 0.93 2.81 1.89", "Ir 2.82 2.82 0.00", "Ir 2.81 0.93 1.89", "Ir 0.93 2.81 -1.89", "Ir 2.81 0.93 -1.89", "Ir -2.87 0.92 0.00", "Ir 0.92 -2.87 0.00", "Ir -2.89 -0.99 1.90", "Ir -0.99 -2.89 1.90", "Ir -2.89 -0.99 -1.90", "Ir -0.99 -2.89 -1.90", "Ir -2.88 -2.88 0.00"]}, "Bader_charges_and_volumes_in_PBEsol": "Ti +1.49 e and 8.8 Å³", "elastic_dipole_eV": {"PBEsol": [-12.1, -12.1, -10.1, 0.0, 0.0, -1.1], "r²SCAN": [-11.6, -11.6, -9.6, 0.0, 0.0, -1.2], "RPBE": [-10.4, -10.4, -8.4, 0.0, 0.0, -1.0]}, "relaxation_volume_Å3": {"PBEsol": -4.7, "r²SCAN": -4.6, "RPBE": -4.7}}, "saddle": {"structure_in_PBEsol": {"point_group_within_0.04_Å": "m", "in_words": "One Ti has 11 Ir at 2.66 to 2.79 Å and 1 Ir at 2.95 Å, and lies on a site of Ir, which in the perfect crystal has 12 neighbours at a mean 2.71 Å. One Ir lies between the sites, with 4 Ir at 2.46 to 2.50 Å. A site of Ir, which in the perfect crystal has 12 neighbours at a mean 2.71 Å, is empty, with 10 Ir at 2.58 to 2.83 Å and 1 Ti at 2.60 Å from its middle. A site of Ir, which in the perfect crystal has 12 neighbours at a mean 2.71 Å, is empty, with 11 Ir at 2.59 to 2.83 Å from its middle.", "nearest_atoms_Å": ["Ti -0.68 -2.09 0.00", "Ir 0.27 0.70 0.00", "Ir 1.19 1.69 2.06", "Ir 1.19 1.69 -2.06", "Ir -0.78 -0.30 2.03", "Ir -0.78 -0.30 -2.03", "Ir 2.96 1.59 0.00", "Ir -2.56 -0.21 0.00", "Ir 1.11 3.48 0.00", "Ir 1.16 -2.17 1.92", "Ir 3.04 -2.15 0.00", "Ir 1.16 -2.17 -1.92", "Ir -2.64 3.55 0.00", "Ir 1.16 -4.06 0.00", "Ir -2.66 1.67 1.90", "Ir -2.66 1.67 -1.90", "Ir -0.77 3.56 1.91", "Ir 3.07 -0.28 1.91", "Ir -0.77 3.56 -1.91", "Ir 3.07 -0.28 -1.91"]}, "Bader_charges_and_volumes_in_PBEsol": "Ti +1.49 e and 8.7 Å³; Ir -0.01 e and 17.2 Å³", "elastic_dipole_eV": {"PBEsol": [-11.4, -8.1, 8.8, 0.0, 0.0, -3.7], "r²SCAN": [-10.1, -7.1, 9.2, 0.0, 0.0, -3.9], "RPBE": [-9.3, -6.4, 8.9, 0.0, 0.0, -3.5]}, "relaxation_volume_Å3": {"PBEsol": -1.5, "r²SCAN": -1.1, "RPBE": -1.1}}, "hop": {"largest_moves_between_its_ends": "Ir by (1.9, -1.9, 0.0) Å", "barrier_eV": {"PBEsol": 2.75, "r²SCAN": 2.66, "RPBE": 2.47}, "migration_dipole_eV": {"PBEsol": [0.1, 3.3, 20.3, 0.0, 0.0, -3.7], "r²SCAN": [0.8, 3.9, 20.2, 0.0, 0.0, -3.9], "RPBE": [0.4, 3.4, 18.6, 0.0, 0.0, -3.5]}, "migration_volume_Å3": {"PBEsol": 3.3, "r²SCAN": 3.5, "RPBE": 3.6}, "slopes_of_the_barrier": {"meV_per_%_of_biaxial_strain": {"(1 1 1), (1 1 -1)": {"PBEsol": -154, "r²SCAN": -162, "RPBE": -148}, "(1 -1 -1), (1 -1 1)": {"PBEsol": -80, "r²SCAN": -85, "RPBE": -77}}, "meV_per_%_of_strain_under_uniaxial_stress": {"[1 0 0]": {"PBEsol": 66, "r²SCAN": 59, "RPBE": 57}, "[0 1 0]": {"PBEsol": 24, "r²SCAN": 20, "RPBE": 19}, "[0 0 1]": {"PBEsol": -193, "r²SCAN": -188, "RPBE": -176}}}, "classical_rates_with_an_assumed_prefactor_of_1e13_per_s": {"at_400_°C": {"log10_of_hops_per_s": {"PBEsol": -7.6, "r²SCAN": -6.9, "RPBE": -5.5}, "factor_at_1_GPa_of_pressure": {"PBEsol": 0.7, "r²SCAN": 0.68, "RPBE": 0.68}, "range_of_the_methods_in_decades": 2.1}}}, "agreement_of_the_methods": "Each of the defect's volumes and slopes has 3 methods. Of the 8 that aren't close to zero, they agree on every sign, and their range is a median 10% of the largest size.", "series_in_PBEsol": {"hydrostatic_pressure": {"volume_change_%": [-1.5, 0.0, 1.5], "pressure_GPa": [6.04, 0.0, -5.57], "lowest_form": {"mean_distance_from_Ti_to_its_11_nearest_Ir_Å": [2.684, 2.699, 2.714], "mean_distance_from_an_empty_site_of_Ir_to_its_neighbours_Å": [2.653, 2.671, 2.688]}, "saddle": {"mean_distance_from_Ti_to_its_12_nearest_Ir_Å": [2.719, 2.734, 2.75], "mean_distance_from_an_empty_site_of_Ir_to_its_neighbours_less_any_that_has_left_its_site_Å": [2.706, 2.722, 2.738]}, "barrier_eV": [2.867, 2.748, 2.631]}, "biaxial_strain_on_(1 1 1)_unless_another_is_named": {"strain_%": [-2.0, -1.0, 0.0, 1.0, 2.0], "stress_GPa": [-19.63, -9.21, 0.0, 8.11, 15.22], "volume_change_per_unit_strain": 1.49, "lowest_form": {"plane": ["(1 -1 -1)", "(1 -1 -1)", null, "(1 1 1)", "(1 1 1)"], "mean_distance_from_Ti_to_its_11_nearest_Ir_Å": [2.673, 2.686, 2.699, 2.716, 2.733], "mean_distance_from_an_empty_site_of_Ir_to_its_neighbours_Å": [2.637, 2.653, 2.671, 2.688, 2.706]}, "saddle": {"plane": ["(1 -1 -1)", "(1 -1 -1)", null, "(1 1 1)", "(1 1 1)"], "mean_distance_from_Ti_to_its_12_nearest_Ir_Å": [2.706, 2.72, 2.734, 2.75, 2.767], "mean_distance_from_an_empty_site_of_Ir_to_its_neighbours_less_any_that_has_left_its_site_Å": [2.689, 2.705, 2.722, 2.737, 2.752]}, "barrier_eV": [2.86, 2.822, 2.748, 2.599, 2.439]}, "uniaxial_stress_along_[1 0 0]_unless_another_is_named": {"strain_%": [-1.0, 0.0, 1.0], "stress_GPa": [-5.1, 0.0, 4.96], "volume_change_per_unit_strain": 0.43, "lowest_form": {"direction": ["[1 0 0]", null, "[0 0 1]"], "mean_distance_from_Ti_to_its_11_nearest_Ir_Å": [2.696, 2.699, 2.706], "mean_distance_from_an_empty_site_of_Ir_to_its_neighbours_Å": [2.666, 2.671, 2.676]}, "saddle": {"direction": ["[1 0 0]", null, "[0 0 1]"], "mean_distance_from_Ti_to_its_12_nearest_Ir_Å": [2.731, 2.734, 2.739], "mean_distance_from_an_empty_site_of_Ir_to_its_neighbours_less_any_that_has_left_its_site_Å": [2.717, 2.722, 2.726]}, "barrier_eV": [2.679, 2.748, 2.57]}}, "run_times": ["PBEsol relaxation and search for lower states of the perfect supercell, in the DFT code (108 atoms): 64 s on 32 vCPUs (AMD EPYC).", "PBEsol relaxation and search for lower states, in the DFT code (107 atoms): 363 s on 32 vCPUs (AMD EPYC).", "PBEsol relaxations and searches for lower states under strain of the perfect supercell, in the DFT code, 5 runs (108 atoms): 132 to 537 s each on 32 vCPUs (AMD EPYC).", "PBEsol relaxations and searches for lower states under strain, in the DFT code, 3 runs (107 atoms): 848 to 2,721 s each on 32 vCPUs (AMD EPYC, Intel Xeon).", "PBEsol saddle search, in the DFT code (107 atoms): 584 s on 32 vCPUs (AMD EPYC).", "PBEsol saddle search and search for lower states, in the DFT code (107 atoms): 817 s on 32 vCPUs (Intel Xeon).", "PBEsol saddle searches and searches for lower states under strain, in the DFT code, 3 runs (107 atoms): 1,717 to 3,756 s each on 32 vCPUs (Intel Xeon).", "PBEsol saddle searches and searches for lower states under strain, in the DFT code, in which at least one calculation stopped for want of memory (107 atoms): 2,755 s on 32 vCPUs (Intel Xeon).", "r²SCAN relaxation and search for lower states of the perfect supercell, in the DFT code (108 atoms): 136 s on 32 vCPUs (AMD EPYC).", "r²SCAN relaxation and search for lower states, in the DFT code (107 atoms): 956 s on 32 vCPUs (AMD EPYC).", "r²SCAN saddle search and search for lower states, in the DFT code (107 atoms): 3,009 s on 32 vCPUs (Intel Xeon).", "RPBE relaxation and search for lower states of the perfect supercell, in the DFT code (108 atoms): 66 s on 32 vCPUs (AMD EPYC).", "RPBE relaxation and search for lower states, in the DFT code (107 atoms): 372 s on 32 vCPUs (AMD EPYC).", "RPBE saddle search and search for lower states, in the DFT code (107 atoms): 828 s on 32 vCPUs (Intel Xeon)."]}